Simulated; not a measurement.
{"formula": "Mg2CdZn2Te5", "space_group": "I-4m2", "property": "point defect", "of": {"defect": "N on Te's site", "site": ["Te", "2c", 0, 0.5, 0.25]}, "method": {"name": "DD-RSH-CAM supercell at one k-point, with the atoms held where r²SCAN+rVV10 left them after a search in PBEsol, and corrected for its size", "program": "VASP 6.6.1, with our DFT code for the band gap and the permittivities, and pydefect 0.10.1 for the correction", "known_error": "Four deep acceptors' levels were 0.4 to 1.2 eV deeper than measured."}, "notes": ["Only the nearest neighbours are listed, so longer bonds may be left out.", "A shallow level's depth isn't the hybrid's own, since the model takes its mass and permittivity from the study in r²SCAN.", "The remaining notes are on the crystal's structure and ground state.", "The gap in r²SCAN+rVV10 is typically 20 to 30% too narrow, by our tests.", "With spin–orbit coupling a gap in r²SCAN+rVV10 is usually too narrow, so it needn't be nearer the real one than the gap without."], "caution": "Some of these results are doubtful; see the notes after them.", "values": {"host_band_gap_eV": 2.88, "stable_charges": [0, -1], "transition_levels": [{"charges": "0/-1", "above_valence_band_eV": 0.12, "below_conduction_band_eV": 2.76, "kind": "shallow acceptor"}]}, "structure": {"cell": {"a": 4.446, "c": 31.845}, "sites": [["Mg", "4e", 0, 0, 0.1979], ["Cd", "2a", 0, 0, 0], ["Zn", "4e", 0, 0, 0.4005], ["Te", "2c", 0, 0.5, 0.25], ["Te", "4f", 0, 0.5, 0.0538], ["Te", "4f", 0, 0.5, 0.6456]], "relaxed_in": "r²SCAN+rVV10", "starting_structure": "a calculated one, made by putting other elements into a structure from the Materials Project or the Crystallography Open Database and relaxing it with the learned potential PET-OMat"}, "ground_state": {"method": "r²SCAN+rVV10", "program": "our DFT code", "energy_above_hull_meV_per_atom": 15, "magnetic_order": "none"}, "notes_on_the_results": {"notes": ["Charges from +1 to −1 were calculated, in a supercell of 50 atoms whose images lie 9.9 Å apart. There, at one mean-value k-point, away from Γ, VASP relaxed ten defect structures with PBEsol, and then, with r²SCAN+rVV10, the best at each charge that the defect held. A relaxation stops, often at its first step in the second functional, once it is predicted to gain under 4 meV more in the first or 8 meV in the second, and that gain is counted. One that runs out of steps may have up to 50 meV left. The size correction (after Kumagai and Oba) uses a static permittivity of 8.8 to 9.2 by axis. Of three sites it is on the one that is lowest at a charge of −1, by 0.49 and 1.26 eV in PBEsol. Its other charges were started only there, and on another site its levels may differ.", "VASP then ran DD-RSH-CAM on three of the defect's structures and on the perfect cell, with the atoms held. Those are the states that were stable in r²SCAN or might become so, and the hybrid hasn't tested any other charge. The valence-band top is the perfect cell's highest level, moved by r²SCAN's step from its k-point to the true top, and the gap of 2.9 eV is DD-RSH-CAM's by our DFT code. These values leave out spin–orbit coupling, which narrows the ground state's gap by 0.26 eV. DD-RSH-CAM's share of exact exchange falls from 100% at short range to 16% at long range, which is the inverse of the crystal's electronic permittivity, and is half way between at 0.4 Å.", "As the Fermi level rises through the gap, the defect's charge goes from 0 to −1. (0/−1) is shallow: no deeper state of its hole was found, and a hydrogen-like model with a calculated band mass of 0.7 free-electron masses binds it by roughly 0.12 eV. No positive state was found to be stable in the gap (though the crossing (+1/−1) lies only 0.14 eV inside the valence band).", "Counting from the valence-band top, the study from r²SCAN+rVV10's energies, in HSE06's gap of 2.3 eV, has (0/−1) shallow, about 0.12 eV from the valence-band top by a hydrogen-like model.", "At a charge of −1, it has 4 Mg at 2.04 Å, where Te had 4 Mg at 2.77 Å, and 4 Mg atoms have moved 0.7 Å towards the defect's site.", "In DD-RSH-CAM some of the charge is in a band at a charge of 0, so that state is left out.", "These further numbers aren't settled. A state at a charge of 0 isn't counted, since some of the charge is in a band. If it is counted, then by DD-RSH-CAM's own states, at +1, 0 and −1, (0/−1) lies 0.24 eV above the valence-band top. The energy of so spread a hole depends on the cell. At its one k-point, the perfect crystal's highest filled level lies 0.18 eV below the valence-band top, and the hole gains up to 0.24 eV by exchange with itself."]}, "run_times": {"this_property": ["Our DFT code, r²SCAN DFPT permittivity and Born charges with their ground state (10 atoms, 49 k-points, 200-point k-mesh for the density and further k-points of its own for the field's response): 44 s on 16 vCPUs (AMD EPYC).", "Our DFT code, RPA@r²SCAN dielectric matrix at one q-point with its ground state (10 atoms, 9 k-points, 1,313 empty bands, 150 eV screening cutoff): 87 s on 16 vCPUs (AMD EPYC).", "Our DFT code, DD-RSH-CAM single point (10 atoms, 25 k-points): 49 s on 16 vCPUs (AMD EPYC).", "Our DFT code, DD-RSH-CAM's screened stand-in single point with band energies (10 atoms, 25 k-points, bands at 1 k-point): 50 s on 16 vCPUs (AMD EPYC).", "Our DFT code, r²SCAN single point, 2 runs (10 atoms): 8 s (25 k-points) and 16 s (144 k-points) on 4 vCPUs (AMD EPYC).", "Our DFT code, r²SCAN single point with band energies, 5 runs (10 atoms): from 8 s (25 k-points, bands at 6 k-points) to 22 s (25 k-points, bands at 49 k-points) on 4 vCPUs (AMD EPYC), summing to 61 s.", "Our DFT code, HSE06 single point with band energies (10 atoms, 25 k-points, bands at 1 k-point): 42 s on 16 vCPUs (AMD EPYC).", "Our DFT code, r²SCAN DFPT Γ-point phonons, permittivity and Born charges with their ground state (10 atoms, 49 k-points, 200-point k-mesh for the density and further k-points of its own for the field's response): 72 s on 16 vCPUs (AMD EPYC).", "pydefect, finite-size charge corrections, 17 runs: 2 to 3 s each on 4 vCPUs (AMD EPYC), summing to 42 s.", "Its runs, timed or not, include those on the perfect crystal, and the semilocal search for the defect's structures."]}}